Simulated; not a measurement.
{"material": "amorphous As₁₄Te₈₆", "nominal_atomic_percent": {"As": 14.0, "Te": 86.0}, "how_its_cells_were_made": "A learned potential (a NEP) cooled 6 melts of about 100 atoms (starting temperature 1200 K) at 0.7 to 2.1 K/ps, under 0.3 GPa, and another, PET-MAD, annealed them. VASP, in r²SCAN+rVV10 without spin, then relaxed each glass's atoms and volume at 0 K. The melts were cooled under a load, which was chosen to bring six trial glasses near their measured densities. So fast a quench leaves more disorder than a real glass has, and the composition may really crystallise or unmix.", "cell": "Number 2 of 6. One cell's values scatter about the glass's.", "atoms_in_the_cell": {"As": 14, "Te": 86}, "structure": {"method": "A learned potential's quench, last relaxed in r²SCAN+rVV10 by our DFT code.", "cubic_cell_side_angstrom": 15.271, "positions_angstrom": {"As": [[0.72, 7.56, 3.65], [2.51, 14.36, 10.75], [2.18, 6.42, 10.66], [11.81, 3.27, 10.25], [0.21, 4.07, 3.96], [12.31, 0.78, 13.25], [12.68, 0.08, 4.02], [13.96, 0.71, 6.06], [0.06, 3.7, 8.13], [12.69, 9.6, 2.48], [11.48, 6.6, 0.8], [11.64, 8.42, 6.8], [3.47, 2.96, 9.55], [4.13, 2.87, 3.97]], "Te": [[6.13, 6.55, 5.24], [3.1, 10.06, 5.81], [9.92, 4.52, 1.46], [4.44, 13.98, 4.99], [14.44, 4.83, 10.46], [11.17, 3.92, 3.94], [7.68, 11.87, 15.09], [2.87, 0.3, 14.59], [13.93, 4.46, 14.1], [1.04, 0.29, 8.86], [6.34, 5.14, 11.56], [8.31, 1.58, 11.32], [6.29, 15.21, 10.07], [6.96, 11.98, 10.94], [13.57, 3.08, 2.55], [10.97, 10.51, 5.3], [7.61, 10.87, 5.5], [1.65, 9.95, 13.02], [5.87, 2.13, 2.12], [9.45, 4.51, 7.59], [1.65, 13.56, 4.86], [10.96, 3.0, 12.75], [5.41, 7.03, 7.97], [7.5, 14.48, 7.65], [4.11, 9.55, 14.41], [1.14, 4.95, 15.25], [1.29, 2.8, 1.76], [2.49, 4.72, 7.86], [10.7, 14.44, 5.54], [12.91, 7.14, 9.85], [14.94, 9.08, 9.56], [3.91, 5.53, 3.97], [10.52, 9.6, 13.04], [3.37, 7.62, 1.09], [10.23, 5.41, 10.15], [1.55, 13.0, 7.84], [14.03, 5.22, 6.45], [5.13, 9.95, 7.99], [12.31, 12.82, 15.03], [10.92, 9.55, 9.15], [8.85, 0.87, 0.03], [8.75, 0.27, 3.94], [9.8, 1.68, 8.98], [14.69, 1.88, 13.29], [4.47, 13.5, 7.74], [0.98, 7.21, 6.3], [0.79, 7.35, 12.8], [14.4, 12.55, 10.73], [5.19, 11.14, 4.08], [5.79, 8.76, 1.78], [4.65, 7.41, 11.14], [0.72, 13.86, 12.65], [4.88, 3.35, 15.17], [9.35, 7.13, 6.25], [3.23, 10.13, 10.13], [14.73, 9.76, 6.84], [7.5, 6.41, 1.87], [7.97, 11.9, 2.7], [14.07, 8.67, 0.4], [11.56, 0.52, 0.57], [2.44, 14.51, 2.21], [3.9, 0.91, 12.07], [14.73, 13.72, 1.0], [5.17, 13.52, 14.89], [6.9, 5.27, 14.68], [0.89, 1.94, 5.35], [0.99, 10.15, 3.63], [13.32, 7.36, 3.68], [9.28, 12.28, 8.47], [5.97, 3.95, 9.1], [2.64, 4.06, 11.77], [8.36, 8.26, 9.01], [13.32, 10.44, 13.7], [12.86, 12.07, 6.67], [10.26, 8.63, 1.94], [10.69, 6.92, 13.49], [8.35, 14.16, 13.49], [5.69, 2.3, 5.98], [10.49, 13.44, 10.66], [12.83, 14.62, 9.75], [3.25, 11.97, 0.95], [12.32, 2.65, 6.76], [4.45, 11.98, 12.2], [7.64, 9.3, 11.6], [13.93, 13.03, 3.67], [8.29, 2.85, 4.93]]}}, "density": {"method": "The volume that VASP's r²SCAN+rVV10 gave after the learned potential's quench.", "known_error": "It was about 4% under the measured density in 32 chalcogenide glasses and films.", "g_per_cm3": 5.61}, "thermal_conductivity": {"method": "Calculated by the harmonic theory of Allen and Feldman, in r²SCAN+rVV10 without spin, by our plane-wave PAW DFT code. That relaxed the cell's atoms again at its volume, to 0.003 eV/Å, and found its force constants by perturbation theory, at 300 eV and Γ. They were interpolated to 4×4×4 wavevectors. The long-ranged forces of the Born charges are left out in this cell, and the levels there are smeared by 0.05 eV. A mode's diffusivity sums its couplings to the others by the heat flux, and we gave that sum's delta function a Gaussian's standard deviation of 0.27 meV, which is four spacings of the lower half of the modes. The modes have Bose–Einstein statistics, and the structure is frozen at every temperature. Anharmonicity, the long free paths of sound waves, any electrons' heat and a film's interfaces are left out.", "known_error": "It usually reads low, and it failed its check on changes. For about 35 chalcogenide glasses and films at room temperature, it gave a median of about 0.75 of the measured value, and 0.6 to 1.15 for eight in ten. Most bulk selenides read about 0.7, as did Ge₂Sb₂Te₅, the best-measured film, while one laboratory's films and two Te-rich glasses mostly read high. It followed the changes among bulk Ge–Ga–Se glasses, but among like tellurides it did worse than assuming none. Other temperatures are unchecked, and many such glasses soften or crystallise below 600 K.", "at_300_k_w_per_m_k": 0.134, "along_x_y_and_z_at_300_k_w_per_m_k": [0.134, 0.125, 0.143], "by_temperature_w_per_m_k": {"100 K": 0.127, "150 K": 0.131, "200 K": 0.133, "250 K": 0.133, "300 K": 0.134, "400 K": 0.134, "500 K": 0.134, "600 K": 0.135}, "notes_on_the_results": {"cautions": ["Its response to a field was very uneven, or off by over 10% by the program's estimate, so it was run again without the field."]}}, "notes_on_the_results": {"remarks": ["2 of the 6 melts showed Bragg peaks at first, and ended amorphous only when cooled again, faster."]}, "run_times": ["r²SCAN+rVV10 relaxation, perturbation theory with a field and Allen–Feldman sums in our DFT code (100 atoms): 3,562 s on 16 vCPUs (AMD EPYC).", "r²SCAN+rVV10 relaxation, perturbation theory and Allen–Feldman sums in our DFT code (100 atoms): 3,450 s on 16 vCPUs (AMD EPYC)."]}